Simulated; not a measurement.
{"formula": "SrMgAgAu", "space_group": "R3m", "property": "electric field gradients and quadrupole couplings", "method": {"name": "r²SCAN", "program": "dft", "known_error": "These runs use's own PAW data, which differ from the ground state's."}, "notes": ["The gradients are for atoms at rest. Vzz is the tensor's principal value of largest size. A coupling is the size of eQVzz/h, for the isotope's tabulated quadrupole moment Q (Stone, IAEA, INDC(NDS)-0833, 2021).", "Spin–orbit coupling is left out, which can move the gradients at and beside Au. In our tests it moved some heavy elements' by next to nothing, and Bi's in Bi₂Se₃ by over half."], "caution": "Some of these results are doubtful; see the notes after them.", "values": {"sites": {"Sr": {"Vzz_1e21_V_per_m2": -4.39, "asymmetry": 0.0, "isotope": "87Sr", "quadrupole_coupling_size_MHz": 32.4, "highest_NQR_line_MHz": 5.4}, "Mg": {"Vzz_1e21_V_per_m2": 2.51, "asymmetry": 0.0, "isotope": "25Mg", "quadrupole_coupling_size_MHz": 12.1, "highest_NQR_line_MHz": 3.62}, "Ag": {"Vzz_1e21_V_per_m2": 8.15, "asymmetry": 0.0}, "Au": {"Vzz_1e21_V_per_m2": 20.4, "asymmetry": 0.0, "Vzz_axis": "along c", "isotope": "197Au", "quadrupole_coupling_size_MHz": 270, "highest_NQR_line_MHz": 135}}}, "structure": {"cell": {"a": 4.709, "c": 15.874}, "sites": [["Sr", "3a", 0, 0, 0], ["Mg", "3a", 0, 0, 0.4939], ["Ag", "3a", 0, 0, 0.2029], ["Au", "3a", 0, 0, 0.7977]], "relaxed_in": "r²SCAN", "starting_structure": "a calculated one from the Alexandria database"}, "ground_state": {"method": "r²SCAN", "program": "dft", "energy_above_hull_meV_per_atom": 38, "magnetic_order": "none"}, "notes_on_the_results": {"notes": ["By Löwdin's projections in the DFT code, Au's d orbitals hold 9.77 electrons, and dxy + dx²−y² − (dxz + dyz)/2 − dz² is 0.00, with z along the axis of Vzz. These counts move charge from anions to cations, so they compare only between sites with like neighbours, and to about 0.03 electron. A positive imbalance makes Vzz more positive, but uneven p orbitals, which aren't counted, often outweigh it.", "The gradient at Au is less sure than the known error says. Those of linear gold(I) were 11 to 38% too small, and those of square-planar gold(III) up to 1.9 mm/s off, most of all where the measured one is near zero.", "At Sr, Mg and Ag, a coarser mesh of k-points may change the gradient by up to a quarter, or by 0.04 × 10²¹ V/m² where it is small."]}, "run_times": {"this_property": ["r²SCAN single point with electric field gradients (4 atoms, 12,348 k-points): 4.5 min on 4 vCPUs (Intel Xeon).", "r²SCAN single point with electric field gradients on a coarser k-mesh as a check (4 atoms, 17×17×17 k-mesh): 1.9 min on 4 vCPUs (Intel Xeon).", "r²SCAN single point (4 atoms, 1,960 k-points): 23 s on 4 vCPUs (Intel Xeon).", "Together these used 27 vCPU-minutes."]}}